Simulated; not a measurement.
{"property": "core-level binding energies and their shifts (XPS)", "surface": "α-cristobalite SiO₂(101) with 4.9 Si–H per nm²", "species": "Hacac (acetylacetone (enol)), after a reaction on the surface. It has become C5H9O2 (with H from the slab, bonded to the surface's Si). Within the slab 1 Si–H bond opened.", "structure_from": "r²SCAN+rVV10 in our DFT code relaxed it, after a search with a learned potential. That search was for the whole adsorbate and met this product on the way, so other products may lie lower, and the barrier to it wasn't calculated. In that functional it lies at -1.49 eV from the clean slab and the free adsorbate.", "series": ["Core levels of the products of the adsorption of Hacac on α-cristobalite SiO₂(101), changing how the surface is ended"], "slab": "The slab was cut from the bulk crystal, with two sheets of tetrahedra. Its lowest layers are held at the bulk's places, and their cut bonds are capped with H. Its top was annealed with the learned potential PET-MAD-S 1.6, and r²SCAN+rVV10 then chose among several forms. Here its cell has 58 O, 32 Si, 24 H and 5 C in all, on 1.63 nm², which makes 0.61 of the added species per nm².", "definition": "A binding energy is the energy that takes one electron out of that atom's core shell, with the other electrons relaxed and the nuclei held, as in the main line of an X-ray photoelectron spectrum (XPS). It counts from the clean face's vacuum level, with the substrate's own lines held where they are on the clean face, as spectra are aligned in practice. A measured spectrum counts from the sample's Fermi level, and so lies several eV lower, so it's the distances between the lines here, the substrate's included, that compare with one. A shift is this line less the other, so that a positive one is a higher binding energy. Its initial-state part is the change in the depth of the shell's Kohn–Sham level without a hole, and its final-state part is the rest, which is negative where the hole is better screened. Satellites, multiplets and vibrations are left out.", "method": "Plane-wave PAW DFT in VASP 6.6.1, in r²SCAN, HSE06 and PBEsol, all on that one structure, with a cutoff of 450 eV, real-space projectors, Gaussian smearing of 0.05 eV, the Γ point, and the Coulomb kernel cut off across the vacuum. The PAW files are O, Si_GW, H and C. Each energy is the difference of two self-consistent total energies, with and without the hole (ΔSCF). The hole is spherical and has no spin, and the rest of the core is frozen. The runs have no spin. The electron leaves the slab. Our own classical correction turns the thin slab, with a hole in every cell, into a thick solid with one hole. It treats the hole as a charge in a layered dielectric (after Komsa and Pasquarello, Phys. Rev. Lett. 110, 095505, 2013), whose permittivity is the slab's own answer to a field in r²SCAN. With a hole the bands' fillings are held, with few or no empty bands, so VASP's warnings of too few bands and of their order are expected. The energy is minimised until a step gains under 3 meV, or for at most 16 steps (twice, if those still gain over 30), in PBEsol from the ground state's orbitals, and then in each other functional from the last one's. That aims at the state which grows out of the ground state, though where the hole pulls an empty level down, electrons can drift into it. Charges are Bader's, from critic2, and count the hole's own. They're only a rough guide to a shift, since a hole makes its atom's basin swell, and the border between two atoms of one element moves easily. So a species' gain of Bader electrons overstates what the hole draws from the slab, most of all where its atom is bonded to the surface. A bond here is a distance within about 0.4 Å of the sum of two covalent radii.", "scale": "The calculation gives only differences, so each functional is made to match one measured line of each element, which no shift depends on: O 1s at 539.9 eV in H2O gas (as given by Ozaki et al., 2016); C 1s at 290.84 eV in CH4 gas (as given by Wang and Chong, 2025); Si 2p3/2 at 107.1 eV in SiH4 gas (our estimate from the 107.3 eV that Ozaki et al., 2016 give for Si 2p, which we take for the doublet's centre).", "known_errors": "Our lab check was on OH, water and small molecules on oxides, half of them on TiO₂. r²SCAN missed 14 measured shifts between two lines of one element in one sample by 0.30 eV on average, or 11% of their mean size (HSE06 by 0.31 eV and PBEsol by 0.29 eV), and by 1.1 at most, and had the right sign in 14 of the 14 of 0.2 eV or more. It missed 4 distances between lines of unlike elements by 0.34 eV on average, or 0.16% (HSE06 by 0.26 eV and PBEsol by 0.53 eV), and by 0.5 at most. That met our own marks. It had no case like this one, with such a species on this sort of substrate, so these values' errors may be larger. On the molecules by which we chose the PAW files, r²SCAN's shifts differed on average from those of all-electron PySCF, whose whole core relaxes, by 0.03 eV for O (2%; 8 molecules; 0.05 eV in the final-state part alone), 0.05 eV for C (1%; 10 molecules; 0.03 eV in the final-state part alone) and 0.18 eV for Si (7%; 6 molecules; 0.11 eV in the final-state part alone). In tests on a few insulators and semiconductors, a line moved by 0.03 eV on average and 0.16 at most with the holes twice as far apart, at the same coverage (21 holes, in PBEsol); by 0.03 eV on average and 0.10 at most with a thicker slab (9 holes, in PBEsol); by 0.01 eV on average and 0.08 at most with a finer k-mesh (15 holes, in PBEsol); by 0.03 eV on average and 0.13 at most with a cutoff of 600 eV and exact projectors (9 holes, in r²SCAN). Between our thin slabs of one compound, the distance of the substrate's own lines from each other varies by up to about 0.4 eV (0.7 in SrTiO₃). No shift of a surface species from a free molecule was checked against measurements, and such a one also has the error of the face's vacuum level. The lines are for this coverage, and include the field of the species in the other cells. In three PBEsol tests outside metals, a quarter of the coverage moved a line by 0.14 to 0.37 eV, or 14 to 27% of the species' change to the vacuum level. A line also depends on its structure: bonds 0.02 Å shorter moved one molecule's Hf 4f by 0.22 eV.", "substrate": {"about": "Its own lines are of a hole on one atom near the clean slab's middle, which is only 3 Å under its outermost atoms, moved by their initial-state shifts to the mean of that element's atoms there.", "binding_energy_eV": {"Si 2p3/2": {"r²SCAN": 108.38, "HSE06": 108.35, "PBEsol": 108.14}, "O 1s": {"r²SCAN": 537.73, "HSE06": 537.63, "PBEsol": 537.71}}, "electronic_permittivity_in_the_slab's_middle_in_r²SCAN": 2.2, "change_of_the_vacuum_level_from_the_clean_face's_in_r²SCAN_eV": -0.11}, "lines": [{"line": "O 1s", "atom": "O1", "which_is": "O in C5H9O2, bonded to C, and to Si of the surface", "atoms_like_it_with_itself": 1, "bond_lengths_ang": {"C": [1.46], "surface Si": [1.62]}, "hydrogen_bonds": ["accepted from O, 1.87 Å from the H"], "height_over_the_clean_face's_outermost_heavy_atom_ang": 1.0, "binding_energy_eV": {"r²SCAN": 537.55, "HSE06": 537.53, "PBEsol": 537.62}, "shifts": [{"from": "the substrate's own line", "eV": {"r²SCAN": -0.18, "HSE06": -0.1, "PBEsol": -0.08}, "initial-state_part_in_r²SCAN_eV": 0.1, "final-state_part_in_r²SCAN_eV": -0.28}, {"from": "free Hacac's O bonded to C", "eV": {"PBEsol": 0.29}, "final-state_part_in_r²SCAN_eV": -0.52}], "in_r²SCAN": {"bader_charge_without_and_with_the_hole_e": [-1.39, -0.8], "species'_gain_of_bader_electrons_with_the_hole": 0.15, "correction_for_the_hole's_images_already_included_eV": 2.09}}, {"line": "C 1s", "atom": "C2", "which_is": "C in C5H9O2, bonded to H, O and 2 C", "atoms_like_it_with_itself": 1, "bond_lengths_ang": {"H": [1.1], "O": [1.46], "C": [1.5, 1.52]}, "height_over_the_clean_face's_outermost_heavy_atom_ang": 2.1, "binding_energy_eV": {"r²SCAN": 291.97, "HSE06": 292.05, "PBEsol": 291.95}, "shifts": [{"from": "free Hacac's C bonded to O and 2 C (the one at 292.87 eV in r²SCAN, 1.25, 1.43 and 1.50 Å from its heavy neighbours)", "eV": {"r²SCAN": -0.89, "HSE06": -1.03, "PBEsol": -0.89}, "initial-state_part_in_r²SCAN_eV": -0.27, "final-state_part_in_r²SCAN_eV": -0.62}], "in_r²SCAN": {"bader_charge_without_and_with_the_hole_e": [0.47, -0.62], "species'_gain_of_bader_electrons_with_the_hole": 0.1, "correction_for_the_hole's_images_already_included_eV": 2.18}}, {"line": "O 1s", "atom": "O3", "which_is": "O in C5H9O2, bonded to H and C", "atoms_like_it_with_itself": 1, "bond_lengths_ang": {"H": [0.97], "C": [1.36]}, "hydrogen_bonds": ["donated to O, 1.87 Å from the H"], "height_over_the_clean_face's_outermost_heavy_atom_ang": 2.7, "binding_energy_eV": {"r²SCAN": 538.07, "HSE06": 538.04, "PBEsol": 538.06}, "shifts": [{"from": "the substrate's own line", "eV": {"HSE06": 0.41, "PBEsol": 0.35}, "initial-state_part_in_r²SCAN_eV": 0.1, "final-state_part_in_r²SCAN_eV": 0.24}, {"from": "free Hacac's O bonded to H and C", "eV": {"r²SCAN": -0.62, "HSE06": -0.63, "PBEsol": -0.66}, "initial-state_part_in_r²SCAN_eV": -0.2, "final-state_part_in_r²SCAN_eV": -0.42}], "in_r²SCAN": {"bader_charge_without_and_with_the_hole_e": [-1.22, -0.75], "species'_gain_of_bader_electrons_with_the_hole": 0.07, "correction_for_the_hole's_images_already_included_eV": 2.22}}, {"line": "C 1s", "atom": "C4", "which_is": "C in C5H9O2, bonded to 2 C and O", "atoms_like_it_with_itself": 1, "bond_lengths_ang": {"C": [1.34, 1.49], "O": [1.36]}, "height_over_the_clean_face's_outermost_heavy_atom_ang": 3.3, "binding_energy_eV": {"r²SCAN": 291.45, "HSE06": 291.52, "PBEsol": 291.45}, "shifts": [{"from": "free Hacac's C bonded to O and 2 C (the one at 292.87 eV in r²SCAN, 1.31, 1.38 and 1.49 Å from its heavy neighbours)", "eV": {"r²SCAN": -1.42, "HSE06": -1.49, "PBEsol": -1.42}, "initial-state_part_in_r²SCAN_eV": -0.83, "final-state_part_in_r²SCAN_eV": -0.59}], "in_r²SCAN": {"bader_charge_without_and_with_the_hole_e": [0.37, -0.6], "species'_gain_of_bader_electrons_with_the_hole": 0.07, "correction_for_the_hole's_images_already_included_eV": 2.27}}, {"line": "C 1s", "atom": "C5", "which_is": "C in C5H9O2, bonded to 3 H and C", "atoms_like_it_with_itself": 2, "bond_lengths_ang": {"H": [1.09, 1.09, 1.09], "C": [1.52]}, "height_over_the_clean_face's_outermost_heavy_atom_ang": 2.7, "binding_energy_eV": {"r²SCAN": 290.02, "HSE06": 290.03, "PBEsol": 290.0}, "shifts": [{"from": "free Hacac's C bonded to 3 H and C (the one at 290.88 eV in r²SCAN, 1.50 Å from its heavy neighbour)", "eV": {"HSE06": -0.91, "PBEsol": -0.89}, "initial-state_part_in_r²SCAN_eV": -0.13, "final-state_part_in_r²SCAN_eV": -0.73}], "in_r²SCAN": {"bader_charge_without_and_with_the_hole_e": [0.01, -1.09], "species'_gain_of_bader_electrons_with_the_hole": 0.06, "correction_for_the_hole's_images_already_included_eV": 2.22}}, {"line": "C 1s", "atom": "C6", "which_is": "C in C5H9O2, bonded to H and 2 C", "atoms_like_it_with_itself": 1, "bond_lengths_ang": {"H": [1.08], "C": [1.34, 1.5]}, "height_over_the_clean_face's_outermost_heavy_atom_ang": 3.1, "binding_energy_eV": {"r²SCAN": 289.17, "HSE06": 289.22, "PBEsol": 289.24}, "shifts": [{"from": "free Hacac's C bonded to H and 2 C", "eV": {"r²SCAN": -0.97, "HSE06": -0.94, "PBEsol": -1.0}, "initial-state_part_in_r²SCAN_eV": -0.25, "final-state_part_in_r²SCAN_eV": -0.72}], "in_r²SCAN": {"bader_charge_without_and_with_the_hole_e": [0.15, -1.2], "species'_gain_of_bader_electrons_with_the_hole": 0.07, "correction_for_the_hole's_images_already_included_eV": 2.27}}, {"line": "Si 2p3/2", "atom": "Si7", "which_is": "surface Si bonded to 3 O, and to O of the species", "atoms_like_it_with_itself": 1, "bond_lengths_ang": {"O": [1.61, 1.62, 1.62], "species O": [1.62]}, "height_over_the_clean_face's_outermost_heavy_atom_ang": -0.5, "binding_energy_eV": {"r²SCAN": 108.17, "HSE06": 108.17, "PBEsol": 107.95}, "shifts": [{"from": "the substrate's own line", "eV": {"r²SCAN": -0.21, "HSE06": -0.18, "PBEsol": -0.19}, "initial-state_part_in_r²SCAN_eV": -0.11, "final-state_part_in_r²SCAN_eV": -0.1}], "in_r²SCAN": {"bader_charge_without_and_with_the_hole_e": [3.23, 3.49], "correction_for_the_hole's_images_already_included_eV": 1.97}}], "agreement_of_the_functionals": {"shifts_whose_sign_they_agree_on": 8, "shifts_whose_sign_they_disagree_on": 0, "other_shifts_within_0.1_eV_of_zero_in_one_or_more": 1, "their_mean_span": "0.07 eV, or 10% of the shifts' mean size"}, "clean_face's_top_atoms'_binding_energies_in_r²SCAN_eV": ["Si bonded to H and 3 O, 0.0 Å deep: 108.00", "O bonded to 2 Si, 0.0 Å deep: 537.81", "Si bonded to 4 O, 1.0 Å deep: 108.40", "Si bonded to H and 3 O, 0.5 Å deep: 108.01", "O bonded to 2 Si, 0.4 Å deep: 537.79", "O bonded to 2 Si, 1.5 Å deep: 537.73", "Si bonded to 4 O, 1.5 Å deep: 108.37"], "structure": {"about": "In Å, with z along the outward normal. The atoms with lines are numbered, and the rest of the species and the slab's nearest atoms follow.", "cell_ang": [[12.857, 0.0, 0.0], [-2.052, 12.692, 0.0], [0.0, 0.0, 22.0]], "atoms": ["O1 0.00 0.00 0.00", "C2 -0.29 -0.80 1.19", "O3 1.40 1.57 1.72", "C4 1.57 0.40 2.39", "C5 -1.60 -0.30 1.77", "C6 0.85 -0.71 2.15", "Si7 -0.09 -0.64 -1.49", "H -0.41 -1.84 0.88", "C 2.65 0.51 3.41", "H -1.85 -0.87 2.67", "H -2.42 -0.41 1.06", "H -1.51 0.75 2.06", "H 1.07 -1.59 2.74", "H 2.42 1.32 4.11", "H 2.77 -0.42 3.96", "H 3.60 0.77 2.93", "H 0.83 1.38 0.95", "O 0.48 0.47 -2.51", "O -1.60 -1.05 -1.89", "O 0.80 -1.99 -1.57", "H -0.14 3.69 0.37", "H 3.61 0.48 0.36", "O -4.06 -1.13 -0.96", "O 2.44 1.89 -1.39", "Si 1.25 1.89 -2.49", "Si -3.07 -0.38 -1.99", "Si 0.66 -3.54 -1.98", "O -0.34 -4.29 -0.96", "O -2.92 1.18 -1.57", "O 0.22 3.06 -2.08", "Si 0.04 4.24 -0.98", "Si 3.76 1.06 -0.98"]}, "run_times": ["the ground state of a slab in VASP, in PBEsol and then r²SCAN and then HSE06, with its answer to a field (119 atoms): 1,615 s on 16 vCPUs (AMD EPYC).", "a core hole of a slab in VASP, in PBEsol and then r²SCAN and then HSE06, 7 runs (119 atoms): 635 to 1,201 s each on 16 vCPUs (AMD EPYC, Intel Xeon)."]}